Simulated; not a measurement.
{"formula": "CoFe2O4", "space_group": "Imma", "property": "the elastic constants, and the bulk, shear and Young's moduli", "method": {"name": "small strains, starting from the crystal as relaxed in vdW-DF-cx", "program": "VASP 6.6.1", "run_in": "vdW-DF-cx", "as_run": ["VASP strained the relaxed crystal, in vdW-DF-cx."], "in_general": "The cell is strained slightly along each independent direction, its atoms are relaxed, and the elastic constants are read from the stresses, in the ground state's own method and magnetic order. The moduli are Hill's means for a dense polycrystal at 0 K. They say how a perfect crystal gives at first, and nothing of when it yields or breaks. Our DFT code, VASP or ABINIT gives the forces and stresses, and our own scripts fit the constants to them. Outside our DFT code they also relax the atoms, and they correct VASP's stress for its cutoff.", "caveats": ["The ground state's runs didn't search the filling of the open d or f shell, so a state of lower energy, perhaps with a gap, may have been missed.", "The real crystal is a cubic spinel that is mostly inverse, with Co and Fe mixed on the octahedral sites. This is an ordered model of the wholly inverse one, in Imma, whose a and b axes lie at 45° to the cube's."]}, "notes": ["VASP strained the relaxed crystal, in vdW-DF-cx."], "caution": "Some of these results are doubtful; see the notes after them.", "values": {"bulk_modulus_in_GPa": null, "shear_modulus_in_GPa": null, "Young's_modulus_in_GPa": null}, "structure": {"cell": {"a": 5.72, "b": 5.857, "c": 8.169}, "sites": [["Co", "4a", 0, 0, 0], ["Fe", "4c", 0.25, 0.25, 0.25], ["Fe", "4e", 0, 0.25, 0.6291], ["O", "8h", 0, 0.0083, 0.2397], ["O", "8i", 0.226, 0.25, 0.0058]], "relaxed_in": "vdW-DF-cx", "starting_structure": "a guess, made by putting its elements into the structure of NiFe2O4 from the Materials Project"}, "notes_on_the_results": {"notes": ["Stiffness: no reliable result. A strained cell lies 4.2 meV per atom lower than it would if its stress were linear in the strain, so the stresses give no reliable elastic constants. That can happen where a strain lets an open shell's orbitals or spins settle into another state, or where the crystal is near an instability.", "A linear fit to the stresses all the same gives, in GPa, C₁₁ = 233, C₁₂ = 113, C₁₃ = 147, C₂₂ = 291, C₂₃ = 177, C₃₃ = 257, C₄₄ = 1.2, C₅₅ = 55.6, C₆₆ = 39.4 (atoms relaxed under strains of about 2%, x along a and y in the plane of a and b). Hill's mean of those gives a bulk modulus of 182 GPa and a shear modulus of 23.8 GPa. These numbers may be far off, and don't count as results."]}, "run_times": {"this_calculation": ["The learned potential PET-OMat, finite-difference Hessian to precondition DFT's relaxation, 7 runs (14 atoms): 10 to 16 s each on 4 vCPUs (Intel Xeon), summing to 91 s.", "VASP, vdW-DF-cx relaxation in a fixed cell for the elastic constants, 7 runs (14 atoms, 10×10×10 k-mesh, spin-polarised): from 41 min (4 steps) to 5.7 h (12 steps) on 16 vCPUs, summing to 19 h.", "VASP, vdW-DF-cx single point for the elastic constants (14 atoms, 10×10×10 k-mesh, spin-polarised): 18 min on 16 vCPUs (AMD EPYC).", "Together these used 310 vCPU-hours."]}}